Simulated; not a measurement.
{"formula": "Pd3BiSb", "space_group": "C2/m", "property": "plasma frequency and Fermi velocity", "method": {"name": "r²SCAN", "program": "The DFT code and BoltzTraP2 26.3.1", "known_error": "In our tests on 28 metals, its plasma frequencies missed the measured ones by 13% in the median and were mostly too high, most of all in the magnets Fe and FeSn, at 1.7 and 2.6 times the measured."}, "notes": ["BoltzTraP2 interpolated the bands from 6208 irreducible k-points. The sums over the Fermi surface are at 300 K, without spin–orbit coupling. The plasma frequency is Drude's, unscreened. All electrons are taken to have one mean free path λ, which isn't calculated. Correlations that make electrons heavier are left out."], "structure": {"cell": {"a": 10.348, "b": 6.011, "c": 6.565, "beta": 106.45}, "sites": [["Pd", "4i", 0.0553, 0, 0.3152], ["Pd", "8j", 0.1872, 0.2556, 0.6756], ["Bi", "4i", 0.4396, 0, 0.7163], ["Sb", "4i", 0.17, 0, -0.0001]], "relaxed_in": "r²SCAN", "starting_structure": "a calculated one from the Alexandria database"}, "values": {"plasma_frequency_eV": 4.5, "rms_fermi_velocity_1e5_m_per_s": 6.08, "resistivity_times_mean_free_path_1e-16_ohm_m2": 16.0, "lowest_plasma_frequency_eV": 4.05, "highest_plasma_frequency_eV": 5.16, "resistivity_times_mean_free_path_along_best_axis_1e-16_ohm_m2": 13.2, "resistivity_times_mean_free_path_along_worst_axis_1e-16_ohm_m2": 18.6}, "ground_state": {"method": "r²SCAN", "program": "dft", "energy_above_hull_meV_per_atom": 83, "magnetic_order": "none"}, "notes_on_the_results": {"notes": ["The plasma frequency is 5.16 eV at 5° from the normal to the ab plane, 4.20 along b and 4.05 at 5° from a, with a root mean square of 4.50. On their own k-mesh, these sums have 0.41 states per eV and atom at the Fermi level.", "The resistivity times λ is 13.2 × 10⁻¹⁶ Ω m² at 3° from the normal to the ab plane, 17.4 along b and 18.6 at 3° from a, with a harmonic mean of 16.0."]}, "run_times": {"this_property": ["r²SCAN single point with band energies, 15 runs (10 atoms, 245 k-points): from 8 s (bands at 114 k-points) to 51 s (bands at 320 k-points) on 16 vCPUs, summing to 5.9 min.", "BoltzTraP2, band interpolation and Boltzmann transport, 4 runs (10 atoms, 6 bands): from 5 s (114 irreducible k-points) to 22 s (2,157 irreducible k-points) on 4 vCPUs (AMD EPYC), summing to 39 s.", "BoltzTraP2, band interpolation and Boltzmann transport (10 atoms, 6 bands, 6,208 irreducible k-points): 92 s on 32 vCPUs (AMD EPYC).", "Together these used 2.4 vCPU-hours."]}}